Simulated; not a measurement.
{"fragment": "O3", "formula": "O3", "covered_by": "(EtCp)*, 3 in the cell, or 1.6 a nm²", "abbreviations": {"EtCp": "ethylcyclopentadienyl, C7H9"}, "face": "Ir(211)", "about": "Part of a network of reactions for the thermal atomic layer deposition of Ir on itself. The slab was cut from the crystal at rev-vdW-DF2's lattice (a = 3.859 Å), and is 8.5 Å thick, with its lowest 50% of atoms held. It has (111) terraces three atoms wide, between (100) steps. In rev-vdW-DF2's tests of this slab with Cl, CO and an adatom, a finer k-mesh than the energies' moved an energy of adsorption by up to 0.008 eV (0.4%), a wider cell (where the site was the same) by 0.009 eV (0.5%), and more held layers by 0.02 eV (1.2%), where the percentages are of those energies' mean size.", "method": "Plane-wave PAW DFT in our DFT code. rev-vdW-DF2 made the structures and vibrations, from starts that learned potentials proposed, and r²SCAN+rVV10, optB88-vdW and RPBE are single points on those structures. optB88-vdW is close kin to rev-vdW-DF2, so their agreement shows little. RPBE has no dispersion, so it binds large fragments too weakly, to the slab and to each other. A star marks what is adsorbed. Energies are electronic, with no zero-point energy unless they say so. PET-MAD ran with D3 dispersion. The slab is Ir120, with its lowest 60 atoms held, in a cell of 1.82 nm² by 27.5 Å, with a dipole correction. Its k-mesh is 2×2 shifted for structures and 2×2 shifted for energies, which are extrapolated from a Gaussian smearing of 0.2 eV. Each energy had a search for lower electronic states. rev-vdW-DF2's also tested for a magnet, and the other methods have spin only where it found one. In a bond or a structure the slab's atoms are marked (s) and the layer's (l), and z is from the slab's highest atom under the layer alone. Atoms count as bonded within 1.22 times the sum of their covalent radii plus 0.1 Å, and hollows of different stacking aren't told apart. Wavenumbers are with the slab held still, so by the reduced mass the stretch of a bond to one of its atoms is too low, by up to about half where that atom is much the lighter. The layer is held still too, so the stretch of a heavy atom's bond to one of its light atoms can be several times too low. The layer's copies are spectators, and whatever the equation names is added to them. Every structure has that same count, which stay whole on the slab but are arranged anew, and its energy is taken against the layer alone, as its own search arranged it, which needn't be the lowest way. What is added can squeeze the spectators into the rest of a small cell, which can cost more than on a wide face at this coverage. Only a metal atom that is added, bare or in a complex, may bond to spectators, and not if one of its ligands is their like. Any other bond to one counts as another species, and so as another step. Whether such a layer would form, or last at a process's temperature, isn't tested here.", "the_layer_alone_in_rev-vdW-DF2": {"copies_by_their_bonds": {"C to 1 Ir (×5)": 2, "C to 1 Ir (×4)": 1}}, "known_errors": ["Against 9 binding energies of H, O and small molecules on Ru, Rh and Ir, derived from measurements, the mean absolute error was 0.33 eV (29% of the mean size) in rev-vdW-DF2, 0.49 (43%) in r²SCAN+rVV10, 0.33 (29%) in optB88-vdW and 0.29 (25%) in RPBE. In rev-vdW-DF2, all of them were too strong. RPBE's error is mostly that of NH₃ and two alkanes, which it binds too weakly or not at all. In rev-vdW-DF2, 7 differences between them of over 0.2 eV (0.61 on average) were 25% off, and 100% had the right sign. So rev-vdW-DF2 missed our pass mark (0.2 eV and 25%, with differences under 50% off and 85% right in sign). Trends between faces are barely tested. No measured case had a halogen, a precursor or a large ligand, or was on Mo or a compound.", "That check is of clean faces. Among spectators only two values were checked, water's binding among O on Ru and CO's barrier to burning among O on Rh (with 0.44 of a layer, against the measured 0.5), and the mean absolute error was 0.18 eV (20% of the mean size) in rev-vdW-DF2, 0.33 (37%) in r²SCAN+rVV10, 0.18 (21%) in optB88-vdW and 0.27 (30%) in RPBE. These are too few for a pass.", "A lower arrangement may exist. A fragment that is no step's reactant has seldom had such a start.", "Of 161 random states and tops on covered faces, a search twice as long from another seed found one lower by over 0.1 eV for 29 (18%), by 1.12 eV at most, and only a higher one for 25. It found one for 1 of the 2 that had none.", "In 14 random cases with no spin in the narrower cells, VASP's r²SCAN+rVV10 gave the saddles' heights over their two ends within 0.008 eV of this program's on average (1.0% of their mean size), and 0.04 eV at worst."], "search": "The learned potential PET-MAD relaxed 56 starts, and then 32 changes to the lowest. The starts brought the free molecule down onto the layer or into a hole in it, or took its poses from the clean face, so a lower form may lie behind a barrier. Some were set aside, as it broke up (45 starts). Another learned potential relaxed the lowest again. DFT relaxed 5 of the proposed structures.", "reaction": "O3(g) → O3*", "its_energy_eV": {"covered": {"rev-vdW-DF2": -0.89, "r²SCAN+rVV10": -0.96, "optB88-vdW": -1.02, "RPBE": -0.48, "range": "0.54 eV, 64% of their mean size (0.13 eV without RPBE)", "signs": "agree"}}, "entrance": "PET-MAD pressed the molecule through the layer onto the slab and lifted it off in several ways, and DFT relaxed only the highest point of the lowest one or two, with the height of its centre held and springs that keep its bonds from stretching far, which can raise it. A point whose layer then moved by over 0.8 Å is passed over, so the easiest way in may be lower. It lay 5.6 Å from the slab, and at -0.53 eV against the free molecule in rev-vdW-DF2. So no clear barrier over the gas was seen, but the potential may hide one further in. The layer moved by up to 0.3 Å in that relaxation, so a point further in may lie higher.", "in_rev-vdW-DF2": {"bonded": "it lies clear of the slab", "bonded_on_the_clean_face": "O to 1 Ir (×2)", "bonds_to_the_slab_Å": "none, and the nearest contact is 4.64 Å", "own_bonds_Å": {"O1–O2": 1.31, "O2–O3": 1.33}, "bader_charge_e": -0.52, "bader_charges_e": {"O1": -0.28, "O2": 0.11, "O3": -0.35}, "work_function_eV": {"the_layer_alone": 4.12, "with_it": 4.87}, "moment_of_the_cell_μB": 0.56, "wavenumbers_cm-1": "37 58 65 78 89 127 634 885 1023", "to_the_nearest_spectators_Å": ["O3–H(l) 2.19", "O3–H(l) 2.28", "O3–H(l) 2.28"], "structure_Å": "O1 0.00 0.00 4.44; O2 -0.43 -1.23 4.57; O3 -1.44 -1.58 3.76; H(l) -2.77 -2.87 2.60; H(l) -2.94 -0.52 2.41; H(l) -0.39 -0.78 1.90"}, "notes": ["Some of the clean face's values are from a cell of another width.", "O3* is bound differently on the clean face (O to 1 Ir (×2)), so the two faces' values are of unlike states."], "doubts": ["Some of these results are doubtful; see the notes after them."], "notes_on_the_results": {"doubts": ["O3* has no bond to the surface, but a Bader charge of -0.52 e in rev-vdW-DF2. The energy of such a transfer of charge depends on the cell's area, and these functionals tend to overstate it.", "In rev-vdW-DF2 4 of 5 starts of O3* didn't stay as they were. The lowest of those became O2* + O*, 5.07 eV below the given state, which may be short-lived.", "On PET-MAD 45 of 56 starts of O3* broke up, so it may split where it reaches the slab, as most of those starts put it in a ready hole in the layer. Its state is only the lowest that stayed whole.", "O3* on the clean face has an imaginary mode, of 275i cm⁻¹, so a lower structure may lie near.", "In rev-vdW-DF2 4 of 5 starts of O3* on the clean face didn't stay as they were. The lowest of those became O2* + O*, 1.35 eV below the given state, which may be short-lived.", "On PET-MAD 105 of 112 starts of O3* on the clean face broke up, so it may split as it lands. Its state is only the lowest that stayed whole."]}, "run_times": ["a search for a fragment's layers with the learned potential PET-MAD (280 atoms): 9,107 s on 16 vCPUs (Intel Xeon).", "anneals by molecular dynamics, and relaxations with a learned potential, and not DFT (168 atoms): 125 s on one shared H100.", "relaxations with a learned potential, and not DFT, 2 runs (168 to 171 atoms): 2 s each on one shared H100.", "rev-vdW-DF2 relaxation of a slab in our DFT code, 10 runs (168 to 171 atoms): 484 to 2,766 s each on 16 vCPUs (AMD EPYC, Intel Xeon).", "rev-vdW-DF2 single point on a slab in our DFT code, with a search for lower electronic states, 6 runs (168 to 171 atoms): 88 to 1,067 s each on 16 vCPUs (AMD EPYC, Intel Xeon).", "a search for a fragment's poses with the learned potential PET-MAD (123 atoms): 1,400 s on 16 vCPUs (Intel Xeon).", "a search for a fragment's poses among spectators with the learned potential PET-MAD (171 atoms): 2,297 s on 16 vCPUs (Intel Xeon).", "r²SCAN+rVV10 single point on a slab in our DFT code, with a search for lower electronic states, 3 runs (168 to 171 atoms): 448 to 1,062 s each on 16 vCPUs (AMD EPYC).", "optB88-vdW single point on a slab in our DFT code, with a search for lower electronic states, 3 runs (168 to 171 atoms): 255 to 577 s each on 16 vCPUs (AMD EPYC, Intel Xeon).", "RPBE single point on a slab in our DFT code, with a search for lower electronic states, 3 runs (168 to 171 atoms): 138 to 775 s each on 16 vCPUs (Intel Xeon).", "rev-vdW-DF2 relaxation with a molecule's height held in our DFT code, with the learned potential PET-MAD choosing the steps, 2 runs (171 atoms): 400 to 938 s each on 16 vCPUs (AMD EPYC, Intel Xeon).", "rev-vdW-DF2 force constants of an adsorbate by finite differences in our DFT code (171 atoms): 2,168 s on 16 vCPUs (Intel Xeon)."]}